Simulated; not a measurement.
{"formula": "BiCu3S3", "space_group": "P2_12_12_1", "property": "point defect", "of": {"defect": "interstitial H"}, "method": {"name": "HSE06 supercell at one k-point, with the atoms held where r²SCAN left them after a search in PBEsol, and corrected for its size", "program": "VASP 6.6.1, with our DFT code for the band gap and the permittivities, and pydefect 0.10.1 for the correction", "known_error": "Hydrogen's levels were 0.09 eV from measured ones on average in eight semiconductors."}, "notes": ["Charges from +1 to −1 were calculated, in a supercell of 56 atoms whose images lie 10.2 Å apart. There, at one mean-value k-point, away from Γ, VASP relaxed twelve defect structures with PBEsol, and then, with r²SCAN, the best at each charge that the defect held. A relaxation stops, often at its first step in the second functional, once it is predicted to gain under 4 meV more in the first or 8 meV in the second, and that gain is counted. One that runs out of steps may have up to 50 meV left. The size correction (after Kumagai and Oba) uses a static permittivity of 12.9 to 15.9 by axis.", "Only its likeliest places were calculated, so a lower one may have been missed. Only the nearest neighbours are listed, so longer bonds may be left out.", "The remaining notes are on the crystal's structure and ground state.", "r²SCAN puts Cu's and Ag's filled d levels too high, so such a compound's gap is typically 0.6 to 1.1 eV too narrow, and can close.", "With spin–orbit coupling a gap in r²SCAN is usually too narrow, so it needn't be nearer the real one than the gap without."], "caution": "The crystal's structure or ground state is in some doubt; see the notes after the results.", "structure": {"cell": {"a": 6.659, "b": 7.73, "c": 10.46}, "sites": [["Bi", "4a", 0.1232, 0.1961, 0.263], ["Cu", "4a", 0.0256, 0.5599, 0.5417], ["Cu", "4a", 0.0645, 0.1734, 0.5962], ["Cu", "4a", 0.1282, 0.3637, 0.9145], ["S", "4a", 0.0932, 0.8088, 0.4271], ["S", "4a", 0.1019, 0.8271, 0.0585], ["S", "4a", 0.118, 0.5514, 0.7491]], "relaxed_in": "r²SCAN", "starting_structure": "a measured one from the Crystallography Open Database"}, "values": {"host_band_gap_eV": 1.71, "stable_charges": [1, -1], "transition_levels": [{"charges": "+1/-1", "above_valence_band_eV": 0.96, "below_conduction_band_eV": 0.75}]}, "ground_state": {"method": "r²SCAN", "program": "our DFT code", "energy_above_hull_meV_per_atom": 12, "magnetic_order": "none"}, "notes_on_the_results": {"notes": ["VASP then ran HSE06 on three of the defect's structures and on the perfect cell, with the atoms held. Those are the states that were stable in r²SCAN or might become so, and the hybrid hasn't tested any other charge. The valence-band top is the perfect cell's highest level, moved by r²SCAN's step from its k-point to the true top, and the gap of 1.7 eV is HSE06's by our DFT code. These values leave out spin–orbit coupling, which narrows the ground state's gap by 0.38 eV.", "As the Fermi level rises through the gap, the defect's charge goes from +1 to −1. (+1/−1) lies 0.96 eV above the valence-band top and 0.75 eV below the conduction-band bottom. It takes more than one electron at once (negative U), and there the charge 0 lies 0.23 eV higher.", "Counting from the valence-band top, the study from r²SCAN's energies, in the same gap, has (+1/−1) at 0.97 eV.", "At a charge of +1, it has 1 S at 1.35 Å, and one Cu atom has moved 1.1 Å off its site. At a charge of −1, it has 2 Bi at 1.87 to 2.10 Å, and one S atom has moved 0.7 Å away from it.", "The remaining notes are on the crystal's structure and ground state.", "The ground state's band edges weren't searched for again with spin–orbit coupling, so its gap with that may be too wide."]}, "run_times": {"this_property": ["Our DFT code, r²SCAN single point (28 atoms, 24 k-points): 42 s on 4 vCPUs (AMD EPYC).", "Our DFT code, HSE06 single point with band energies (28 atoms, 36 k-points, bands at 4 k-points): 11 min on 32 vCPUs (Intel Xeon).", "Our DFT code, r²SCAN single point with band energies (28 atoms, 54 k-points, bands at 4 k-points): 18 s on 16 vCPUs (Intel Xeon).", "Our DFT code, r²SCAN DFPT Γ-point phonons, permittivity and Born charges with their ground state (28 atoms, 54 k-points, further k-points of its own for the field's response): 6.0 min on 16 vCPUs (AMD EPYC).", "pydefect, finite-size charge corrections, 14 runs: 2 to 3 s each on 4 vCPUs, summing to 32 s.", "Its runs, timed or not, include those on the perfect crystal, and the semilocal search for the defect's structures."]}}